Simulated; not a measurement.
{"material": "amorphous Si₆₄B₁₈H₁₃C₅ at 2.414 g/cm³", "nominal_atomic_percent": {"B": 18.0, "C": 5.0, "H": 13.0, "Si": 64.0}, "how_its_cells_were_made": "Learned potentials (NEPs) cooled 6 melts of about 110 atoms (starting temperature 2300 to 2500 K) at 5 to 89 K/ps, at the stated density. Of several coolings of each, the amorphous one of lowest energy was annealed by the learned potential PET-MAD. The amorphous ones were 6 from NEP89. VASP, in r²SCAN+rVV10 without spin, then relaxed each glass's atoms at 0 K. Springs hindered gas molecules from forming while it was hot. The density is an input. So fast a quench leaves far more dangling bonds than a real film has, and the composition may really crystallise or unmix.", "remarks": ["Some of these results are doubtful; see the notes after them."], "cell": "Number 5 of 6. One cell's values scatter about the glass's.", "atoms_in_the_cell": {"B": 20, "C": 5, "H": 14, "Si": 70}, "structure": {"method": "A learned potential's quench, last relaxed in r²SCAN+rVV10 by our DFT code.", "cubic_cell_side_angstrom": 11.578, "positions_angstrom": {"B": [[8.13, 9.44, 9.09], [9.02, 1.56, 5.93], [9.95, 9.36, 0.48], [10.1, 2.59, 11.46], [5.69, 11.22, 2.66], [8.07, 5.52, 0.1], [8.38, 0.01, 1.1], [10.32, 7.09, 11.31], [5.07, 10.58, 1.2], [6.53, 7.96, 2.5], [6.04, 7.26, 0.99], [5.77, 6.41, 2.37], [4.39, 0.42, 1.89], [2.44, 9.65, 3.67], [7.78, 10.2, 10.61], [11.41, 10.02, 8.81], [4.68, 5.48, 3.18], [11.15, 1.07, 8.9], [8.8, 1.9, 4.2], [6.68, 5.66, 1.0]], "C": [[7.33, 1.07, 0.44], [8.88, 6.59, 10.86], [8.74, 10.29, 0.26], [5.33, 1.08, 2.9], [10.79, 11.23, 9.5]], "H": [[1.8, 9.62, 4.74], [9.1, 8.76, 8.97], [0.29, 1.08, 7.84], [4.5, 9.56, 1.04], [6.15, 4.58, 0.97], [8.17, 4.36, 11.34], [11.09, 8.89, 9.06], [10.59, 6.88, 0.89], [8.26, 7.49, 10.85], [6.65, 1.21, 7.63], [6.8, 8.3, 1.18], [9.85, 3.56, 0.52], [10.27, 8.45, 11.13], [7.46, 9.01, 10.14]], "Si": [[11.49, 7.19, 3.46], [11.2, 7.49, 5.9], [1.82, 10.08, 0.01], [4.8, 1.67, 4.6], [10.43, 2.21, 7.38], [10.08, 8.66, 2.33], [6.35, 2.18, 1.62], [3.23, 1.76, 8.74], [0.15, 4.04, 8.18], [6.82, 9.58, 7.59], [9.27, 4.83, 6.07], [1.85, 4.77, 5.3], [0.68, 6.69, 10.65], [8.95, 11.44, 9.29], [5.77, 11.57, 7.68], [2.54, 0.49, 1.0], [10.99, 5.12, 2.55], [5.81, 3.17, 5.98], [2.01, 6.83, 8.68], [6.21, 11.32, 11.28], [6.12, 4.72, 4.32], [7.72, 3.35, 3.23], [8.0, 3.03, 6.91], [8.66, 5.16, 2.13], [3.27, 6.32, 4.24], [9.08, 0.42, 2.93], [2.25, 0.59, 6.97], [1.49, 10.18, 7.78], [1.19, 11.1, 3.39], [4.17, 9.7, 4.62], [2.15, 7.81, 0.63], [10.25, 9.76, 5.93], [1.29, 4.05, 1.68], [8.86, 11.4, 6.86], [6.27, 9.59, 3.57], [1.65, 4.53, 11.0], [4.61, 0.14, 9.62], [4.07, 4.93, 10.94], [4.34, 7.16, 11.56], [11.19, 10.79, 11.32], [2.06, 7.85, 2.95], [8.35, 7.26, 3.08], [10.57, 1.06, 1.03], [10.49, 5.97, 7.66], [2.99, 10.06, 9.59], [2.82, 2.85, 4.36], [3.86, 7.8, 5.89], [2.29, 4.77, 7.57], [6.66, 6.16, 8.09], [1.75, 8.16, 6.79], [8.41, 1.82, 10.64], [11.49, 2.68, 10.09], [5.29, 7.9, 7.67], [7.79, 3.58, 9.22], [2.35, 2.13, 10.82], [8.71, 5.87, 9.16], [7.76, 9.79, 5.47], [5.59, 4.46, 9.22], [10.72, 2.15, 4.82], [11.11, 4.39, 4.72], [3.89, 7.97, 9.46], [4.25, 11.52, 5.99], [4.26, 3.51, 7.68], [7.28, 6.0, 5.88], [8.73, 7.67, 5.31], [1.25, 1.21, 4.92], [10.55, 10.43, 3.71], [4.34, 3.0, 0.59], [0.9, 1.71, 2.25], [3.49, 4.02, 2.47]]}}, "density": {"method": "It's an input.", "g_per_cm3": 2.41}, "pressure": {"method": "The static pressure at that density, in r²SCAN+rVV10 by our DFT code.", "known_error": "It was within 1.5 GPa of VASP's in 19 films. It depends on the quench, and isn't a prediction of a deposited film's stress.", "gpa": 4.4}, "thermal_conductivity": {"method": "Calculated by the harmonic theory of Allen and Feldman, in r²SCAN+rVV10 without spin, by our plane-wave PAW DFT code. That relaxed the cell's atoms again at its volume, to 0.003 eV/Å, and found its force constants by perturbation theory, at 500 eV and the k-point (¼, ¼, ¼). They were interpolated to 4×4×4 wavevectors. The long-ranged forces of the Born charges are left out in this cell, where the filled and empty levels at that k-point, which may be a defect's, lie within 0.5 eV, and the levels there are smeared by 0.05 eV. A mode's diffusivity sums its couplings to the others by the heat flux, and we gave that sum's delta function a Gaussian's standard deviation of 1.3 meV, which is four spacings of the lower half of the modes. The modes have Bose–Einstein statistics, and the structure is frozen at every temperature. Anharmonicity, the long free paths of sound waves, any electrons' heat and a film's interfaces are left out.", "known_error": "It failed its check, and can read far too low. For 17 films of silicon nitride, silicon and carbon at room temperature, it gave a median 0.7 of the measured value, and 0.4 to 1.0 for eight in ten. It told them apart no better than one constant does. Hydrogenated silicon came out at a third of the measured value, and a bulk diamond-like carbon at under a tenth. Three carbon films read 0.8 to 1.5 at room temperature, and 0.4 to 0.9 at 100 K.", "cautions": ["Some of these results are doubtful; see the notes after them."], "at_300_k_w_per_m_k": 0.724, "along_x_y_and_z_at_300_k_w_per_m_k": [0.736, 0.667, 0.77], "by_temperature_w_per_m_k": {"100 K": 0.421, "150 K": 0.559, "200 K": 0.641, "250 K": 0.692, "300 K": 0.724, "400 K": 0.761, "500 K": 0.78, "600 K": 0.791}, "notes_on_the_results": {"cautions": ["In this cell, halving or doubling the Gaussian changes the value at 100 K by 13%."]}}, "notes_on_the_results": {"remarks": ["The cells together hold free molecules, which a real film might lose: 1 CH4."]}, "run_times": ["r²SCAN+rVV10 relaxation, perturbation theory and Allen–Feldman sums in our DFT code (109 atoms): 590 s on 16 vCPUs (AMD EPYC)."]}